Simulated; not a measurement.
{"material": "Ni(001) on YF₃(111) (β-YF₃ structure)", "family": "metal films on oxides and halides", "design": {"metal": "Ni(001)", "substrate": "YF3(111)"}, "interface": "Ni(001) on YF₃(111) (β-YF₃ structure)", "metal_structure": "fcc", "model": "A clean film on a clean face, at 0 K. It is strained to a common cell with at least six of its atoms to a layer, and never to a smaller one or a multiple of that, even where the two lattices match, so it usually meets the face at many different sites. The work of adhesion is the work to part them, or twice the metal's surface energy if that is less. The contact angle follows from it by the Young–Dupré equation.", "method": "r²SCAN+rVV10 with PAW at 450 eV, in the DFT code. The learned potential PET-MAD searched for the face's reconstruction and the film's placing, and DFT relaxed the lowest that it found, with the ceramic's lower half held and the film's outer layers rigid. There is no dipole correction. Each material's crystal and surface energy, and an insulator's band edges, were calculated once beforehand, and aren't among this design's timed runs.", "check_against_measurements": {"summary": "The work of adhesion was compared with published wetting, mostly read at second hand (Harding 1970, Ogino 1973, Li 1992, Gladkikh 2015, and others). Nearly all is of liquid drops, whose works were divided by 0.78, the median ratio of the liquids' measured tensions to the calculated surface energies. On 46 pairs, changes were 0.73 J/m² off, against 0.84 for predicting none, but changes of substrate alone were no better than predicting none, and Fe, Co and Ni on silica came out about 1 J/m² too low. So the least change is supported only for a change of metal. A single contact angle, fitted to all pairs, does better, at 0.60. Pairs that reacted in the laboratory were left out, though some are allowed here, such as Ti on MgO. The angle was not scored, and the height and the barrier are unchecked. Three pairs that were found later, on Y₂O₃ and BaTiO₃, were missed by 0.4 to 0.6 J/m², and leave those figures nearly as they are. Only 16 of the listed crystals were compared, so the rest are unchecked, as are films of Sb, Bi and compounds.", "properties": {"work of adhesion": {"bar": "missed, with an error in a change of 0.73 J/m² where at most 0.45 was allowed, and 73% of signs right where 80% were needed", "least_change_taken_as_resolved": "0.8 J/m²"}}, "failed": {"a work of adhesion's change between two substrates": "an error in a change of 0.68 J/m², against a bar of 0.45 and 0.60 for predicting no change"}}, "known_limit": "The work to part is the strained film's, while the metal's surface energy is the unstrained one. The contact angle, the cap on the work of adhesion and any interface energy therefore mix the two, and may be biased where the strain changes the film's area by over 5%, as it does in this cell. The size of that bias wasn't calculated.", "warnings": ["The pair was screened for reactions by a potential with no spin, which can miss this metal's."], "work_of_adhesion_J_per_m2": 0.84, "work_to_part_J_per_m2": 0.84, "work_to_part_before_sides_relax_J_per_m2": 1.11, "work_to_part_by_PET_MAD_J_per_m2": 0.56, "given_back_as_sides_relax_J_per_m2": {"film": 0.06, "ceramic": 0.21}, "contact_angle_degrees": 135, "metal_surface_energy_J_per_m2": 2.91, "ceramic_surface_energy_mean_of_both_faces_J_per_m2": 0.97, "first_layer_above_highest_ceramic_atom_angstrom": 1.91, "first_layer_to_nearest_ceramic_atom": {"Ni–F": {"least_angstrom": 1.95, "mean_angstrom": 2.55, "film_atoms": 9, "film_atoms_near_the_least": 4, "near_means_within_angstrom": 0.35}, "Ni–Y": {"least_angstrom": 2.96, "mean_angstrom": 3.4, "film_atoms": 9, "film_atoms_near_the_least": 3, "near_means_within_angstrom": 0.35}}, "in_the_top_angstrom_of_a_cell_of_the_bare_face": "4 F", "area_angstrom2": 59.5, "film_principal_strains": [0.0573, 0.0412], "angle_as_laid_between_film_shortest_in_plane_bond_and_face_shortest_repeat_degrees": 0.0, "k_mesh": [4, 3, 1], "electron_barrier_with_HSE06_edges_eV": 3.97, "ceramic_HSE06_gap_on_its_mesh_eV": 10.32, "barrier_range_over_the_middle_atoms_eV": 0.89, "barrier_definition": "The bulk's HSE06 conduction edge, lined up on the electrostatic potential at the slab's middle atoms, less the slab's r²SCAN+rVV10 Fermi level. The range is the span of those atoms' line-ups. That span is between single sites of a thin, relaxed slab, and isn't the mean's error. In 173 test designs the innermost atoms alone moved the mean by at most about 0.25 eV.", "bulk_HSE06_and_r2SCAN_edges_seconds_on_16_CPUs": 31, "crystals": ["YF₃ is indexed in Pnma, with a = 6.364 Å, b = 6.838 Å, c = 4.347 Å, as DFT relaxed it. It started from the Crystallography Open Database's entry 4124705, which PET-MAD relaxed first."], "structure_relaxed_by_PET_MAD": {"cell_angstrom": [[7.707, 0.0, 0.0], [2.452, 7.723, 0.0], [0.0, 0.0, 26.92]], "elements": ["F", "F", "F", "F", "Y", "F", "F", "Y", "Y", "F", "F", "Y", "F", "F", "F", "F", "F", "F", "F", "F", "Y", "F", "F", "Y", "Y", "F", "F", "Y", "F", "F", "F", "F", "F", "F", "F", "F", "Y", "F", "F", "Y", "Y", "F", "F", "Y", "F", "F", "F", "F", "Ni", "Ni", "Ni", "Ni", "Ni", "Ni", "Ni", "Ni", "Ni", "Ni", "Ni", "Ni", "Ni", "Ni", "Ni", "Ni", "Ni", "Ni", "Ni", "Ni", "Ni", "Ni", "Ni", "Ni", "Ni", "Ni", "Ni", "Ni", "Ni", "Ni", "Ni", "Ni", "Ni", "Ni", "Ni", "Ni"], "positions_angstrom": [[6.72, 6.795, 5.5], [1.054, 1.328, 5.818], [6.737, 3.662, 6.091], [4.523, 5.338, 6.112], [4.762, 7.451, 6.529], [2.615, 3.462, 6.693], [4.141, 1.261, 6.56], [8.161, 7.324, 7.004], [4.776, 3.373, 7.166], [6.476, 1.601, 7.388], [2.681, 6.955, 7.369], [8.327, 2.959, 7.475], [8.568, 5.274, 7.773], [6.22, 6.739, 8.098], [2.011, 1.221, 8.188], [6.459, 3.982, 8.595], [4.11, 4.926, 8.676], [8.524, 7.484, 9.17], [4.42, 2.166, 9.217], [1.962, 3.548, 9.325], [2.243, 5.787, 9.659], [7.787, 1.859, 9.786], [4.093, 7.111, 9.885], [5.788, 5.578, 10.058], [2.268, 1.573, 10.376], [6.428, 7.758, 10.61], [8.001, 5.268, 10.72], [5.831, 1.388, 10.796], [6.106, 3.594, 11.16], [3.687, 4.958, 11.297], [9.67, 7.368, 11.344], [3.959, 2.225, 11.868], [1.65, 3.178, 11.95], [6.069, 5.888, 12.293], [1.845, 0.388, 12.298], [7.207, 1.913, 12.719], [7.501, 4.185, 12.912], [5.371, 0.213, 13.023], [9.373, 5.508, 13.125], [3.392, 3.873, 13.333], [9.986, 7.582, 13.546], [3.972, 6.048, 13.997], [5.527, 3.753, 13.823], [5.813, 7.504, 13.851], [3.737, 1.892, 14.492], [1.376, 3.513, 14.494], [7.081, 5.787, 14.585], [1.45, 0.824, 14.639], [1.434, 1.156, 16.542], [4.126, 1.237, 16.452], [4.035, 3.798, 16.629], [3.952, 6.28, 16.544], [6.63, 1.158, 16.577], [6.552, 3.711, 16.58], [6.55, 6.355, 16.474], [1.49, 3.827, 16.449], [9.168, 6.418, 16.571], [0.24, -0.102, 18.134], [2.824, -0.101, 18.056], [2.734, 2.459, 18.078], [2.686, 5.036, 18.11], [5.327, -0.09, 18.088], [5.323, 2.462, 18.124], [5.308, 5.076, 18.108], [7.915, 2.492, 18.087], [7.864, 5.041, 18.074], [1.491, 1.188, 19.687], [4.06, 1.188, 19.687], [4.021, 3.763, 19.687], [3.982, 6.337, 19.687], [6.629, 1.188, 19.687], [6.59, 3.763, 19.687], [6.551, 6.337, 19.687], [1.452, 3.763, 19.687], [9.12, 6.337, 19.687], [0.226, -0.099, 21.42], [2.795, -0.099, 21.42], [2.756, 2.476, 21.42], [2.717, 5.05, 21.42], [5.364, -0.099, 21.42], [5.325, 2.476, 21.42], [5.286, 5.05, 21.42], [7.894, 2.476, 21.42], [7.855, 5.05, 21.42]]}, "structure_relaxed_by_DFT": {"cell_angstrom": [[7.707, 0.0, 0.0], [2.452, 7.723, 0.0], [0.0, 0.0, 26.92]], "elements": ["F", "F", "F", "F", "Y", "F", "F", "Y", "Y", "F", "F", "Y", "F", "F", "F", "F", "F", "F", "F", "F", "Y", "F", "F", "Y", "Y", "F", "F", "Y", "F", "F", "F", "F", "F", "F", "F", "F", "Y", "F", "F", "Y", "Y", "F", "F", "Y", "F", "F", "F", "F", "Ni", "Ni", "Ni", "Ni", "Ni", "Ni", "Ni", "Ni", "Ni", "Ni", "Ni", "Ni", "Ni", "Ni", "Ni", "Ni", "Ni", "Ni", "Ni", "Ni", "Ni", "Ni", "Ni", "Ni", "Ni", "Ni", "Ni", "Ni", "Ni", "Ni", "Ni", "Ni", "Ni", "Ni", "Ni", "Ni"], "positions_angstrom": [[6.72, 6.795, 5.5], [1.054, 1.328, 5.818], [6.737, 3.662, 6.091], [4.523, 5.338, 6.112], [4.762, 7.451, 6.529], [2.615, 3.462, 6.693], [4.141, 1.261, 6.56], [8.161, 7.324, 7.004], [4.776, 3.373, 7.166], [6.476, 1.601, 7.388], [2.681, 6.955, 7.369], [8.327, 2.959, 7.475], [8.568, 5.274, 7.773], [6.22, 6.739, 8.098], [2.011, 1.221, 8.188], [6.459, 3.982, 8.595], [4.11, 4.926, 8.676], [8.524, 7.484, 9.17], [4.42, 2.166, 9.217], [1.962, 3.548, 9.325], [2.243, 5.787, 9.659], [7.787, 1.859, 9.786], [4.093, 7.111, 9.885], [5.788, 5.578, 10.058], [2.275, 1.574, 10.382], [6.427, 7.754, 10.584], [7.997, 5.27, 10.674], [5.831, 1.371, 10.815], [6.112, 3.585, 11.125], [3.679, 4.944, 11.261], [9.675, 7.357, 11.336], [3.958, 2.238, 11.834], [1.639, 3.179, 11.92], [6.077, 5.88, 12.254], [1.852, 0.423, 12.273], [7.195, 1.896, 12.691], [7.492, 4.17, 12.885], [5.35, 0.204, 12.963], [9.344, 5.505, 13.089], [3.366, 3.872, 13.326], [9.956, 7.578, 13.569], [3.958, 6.059, 13.871], [5.507, 3.75, 13.755], [5.797, 7.484, 13.82], [3.726, 1.877, 14.429], [1.342, 3.482, 14.44], [7.072, 5.763, 14.541], [1.447, 0.82, 14.615], [1.449, 1.146, 16.535], [4.119, 1.21, 16.421], [4.036, 3.794, 16.626], [3.981, 6.289, 16.57], [6.624, 1.14, 16.573], [6.543, 3.689, 16.553], [6.555, 6.376, 16.456], [1.498, 3.811, 16.419], [9.174, 6.411, 16.556], [0.229, -0.114, 18.142], [2.836, -0.114, 18.085], [2.747, 2.461, 18.089], [2.691, 5.03, 18.112], [5.332, -0.092, 18.105], [5.326, 2.454, 18.126], [5.318, 5.065, 18.109], [7.905, 2.496, 18.085], [7.869, 5.039, 18.068], [1.496, 1.185, 19.759], [4.065, 1.185, 19.759], [4.026, 3.759, 19.759], [3.987, 6.334, 19.759], [6.634, 1.185, 19.759], [6.595, 3.759, 19.759], [6.556, 6.334, 19.759], [1.457, 3.759, 19.759], [9.125, 6.334, 19.759], [0.231, -0.102, 21.492], [2.8, -0.102, 21.492], [2.761, 2.472, 21.492], [2.722, 5.046, 21.492], [5.369, -0.102, 21.492], [5.33, 2.472, 21.492], [5.291, 5.046, 21.492], [7.899, 2.472, 21.492], [7.86, 5.046, 21.492]]}, "run_times": ["search of a film's placings with PET-MAD (84 atoms): 56 s on 16 vCPUs (AMD EPYC).", "r²SCAN+rVV10 relaxation of a slab, 5 runs (36 to 84 atoms): 58 to 1,921 s each on 16 vCPUs (AMD EPYC, Intel Xeon).", "r²SCAN+rVV10 levels of a slab (84 atoms): 264 s on 16 vCPUs (AMD EPYC)."]}